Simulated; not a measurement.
{"formula": "LaAg8Al4", "space_group": "I4/mmm", "property": "surface energy and work function", "of": {"face": "(1 0 0)", "terminations": ["half a plane of Ag, with Ag at 0.63 Å and 4 Al at 0.90 Å beneath it as cut", "half a plane of Ag, with LaAg4 at 1.44 Å beneath it as cut"]}, "method": {"name": "r²SCAN on a slab", "program": "dft", "known_error": "In our r²SCAN tests, work functions were 0.2 eV too low on average and up to 0.7 (37 faces of 16 crystals), and five elements' mean surface energies within 21% of measurement; compounds' are untested."}, "notes": ["The surface stress is rough: in our test on one face of a metal, it went from 0.8 to 1.9 N/m with the mesh and the thickness.", "The cut leaves half of one plane on each side, and a face that ends in a whole plane can have very different values.", "The cut breaks 19.9 Ag–Al (2.71 to 2.85 Å), 16.9 Ag–Ag (2.87 to 3.37 Å), 8.0 La–Al (3.57 Å) and 7.0 La–Ag (3.24 to 3.38 Å) bonds per nm², for the two new faces together.", "The slab's two sides differ, so its energy and stress are their means, and any pair of numbers is in the order of the terminations.", "The slab is bare and stoichiometric. A learned potential (PET-OMat) chose its cut and starting positions, from which r²SCAN relaxed it, with its middle held. A reconstruction may have been missed, and no other thickness was tried."], "values": {"mean_surface_energy_J_per_m2": 1.15, "work_function_eV": [4.52, 3.7], "mean_tensile_surface_stress_averaged_over_directions_N_per_m": 1.2, "outer_atoms_move_out_from_slab_middle_A": [{"Ag": -0.22}, {"Ag": -0.28}]}, "structure": {"cell": {"a": 9.363, "c": 5.366}, "sites": [["La", "2a", 0, 0, 0], ["Ag", "8i", 0.3465, 0, 0], ["Ag", "8j", 0.2796, 0.5, 0], ["Al", "8f", 0.25, 0.25, 0.25]], "relaxed_in": "r²SCAN", "starting_structure": "a calculated one from the Open Quantum Materials Database", "slab": {"atoms": 78, "thickness_A": 14.0, "surface_cell": {"a": 9.36, "b": 10.73, "gamma": 90.0}}}, "ground_state": {"method": "r²SCAN", "program": "dft", "energy_above_hull_meV_per_atom": 0, "magnetic_order": "none"}, "notes_on_the_results": {"notes": ["Another cut of this face gives 1.09 J/m², as the mean of its two sides."]}, "run_times": {"this_property": ["The learned potential PET-OMat, first guess at the structure, which DFT may not use (13 atoms): 8 s on 4 vCPUs (AMD EPYC).", "The learned potential PET-OMat, screening and relaxations of candidate slabs, 3 runs (at most 112 atoms): from 58 s (1 face) to 4.0 min (12 faces) on 16 vCPUs, summing to 6.1 min.", "r²SCAN relaxation in a fixed cell, 2 runs (cell with vacuum): 39 s (39 atoms, 28 k-points, 5 steps) and 4.0 min (78 atoms, 16 k-points, 6 steps) on 16 vCPUs (AMD EPYC).", "r²SCAN relaxation in a fixed cell (39 atoms, 36 k-points, cell with vacuum, 4 steps): 5 s on one H100 GPU.", "r²SCAN single point (39 atoms, 66 k-points, cell with vacuum): 4 s on one H100 GPU.", "r²SCAN single point, 2 runs (13 atoms): 2.6 min (924 k-points) and 3.3 min (896 k-points) on 4 vCPUs (Intel Xeon).", "r²SCAN single point, 4 runs: from 36 s (13 atoms, 1,210 k-points) to 3.1 min (26 atoms, 504 k-points) on 16 vCPUs, summing to 7.9 min.", "r²SCAN relaxation in a fixed cell, 4 runs (cell with vacuum): from 27 s (26 atoms, 49 k-points, 5 steps) to 2.2 min (78 atoms, 18 k-points, 4 steps) on 16 vCPUs (AMD EPYC), summing to 3.7 min.", "r²SCAN single point, 6 runs: from 54 s (26 atoms, 121 k-points, cell with vacuum) to 5.3 min (78 atoms, 32 k-points, cell with vacuum) on 16 vCPUs, summing to 13 min.", "Together these used 9.9 vCPU-hours and 10 s of an H100.", "These runs were for 7 cuts of its faces together."]}}